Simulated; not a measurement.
{"formula": "RbAuThTe3", "space_group": "Cmcm", "property": "electric field gradients and quadrupole couplings", "method": {"name": "r²SCAN+rVV10", "program": "dft", "known_error": "These runs use's own PAW data, which differ from the ground state's."}, "notes": ["The gradients are for atoms at rest. Vzz is the tensor's principal value of largest size. A coupling is the size of eQVzz/h, for the isotope's tabulated quadrupole moment Q (Stone, IAEA, INDC(NDS)-0833, 2021). A site's number counts its element's sites in the structure's order.", "Spin–orbit coupling is left out, which can move the gradients at and beside Au, Th and Te. In our tests it moved some heavy elements' by next to nothing, and Bi's in Bi₂Se₃ by over half.", "We haven't compared a gradient at Th with measurement, so the known error doesn't cover it.", "The remaining notes are on the crystal's structure and ground state.", "The gap in r²SCAN+rVV10 is typically 20 to 30% too narrow, by our tests."], "caution": "Some of these results are doubtful; see the notes after them.", "values": {"sites": {"Rb": {"Vzz_1e21_V_per_m2": -0.37, "asymmetry": 0.6, "isotope": "87Rb", "quadrupole_coupling_size_MHz": 1.19, "highest_NQR_line_MHz": 0.633}, "Au": {"Vzz_1e21_V_per_m2": -4.25, "asymmetry": 0.17, "Vzz_axis": "along c", "isotope": "197Au", "quadrupole_coupling_size_MHz": 56.2, "highest_NQR_line_MHz": 28.3}, "Th": {"Vzz_1e21_V_per_m2": 9.61, "asymmetry": 0.34, "isotope": "229Th", "quadrupole_coupling_size_MHz": 723, "highest_NQR_line_MHz": 212}, "Te1": {"Vzz_1e21_V_per_m2": -20.2, "asymmetry": 0.9}, "Te2": {"Vzz_1e21_V_per_m2": 28.1, "asymmetry": 0.05}}}, "structure": {"cell": {"a": 4.467, "b": 15.977, "c": 11.553}, "sites": [["Rb", "4c", 0, 0.2473, 0.25], ["Au", "4c", 0, 0.5341, 0.25], ["Th", "4a", 0, 0, 0], ["Te", "4c", 0, 0.9263, 0.25], ["Te", "8f", 0, 0.3667, 0.5536]], "relaxed_in": "r²SCAN+rVV10", "starting_structure": "a calculated one from the Open Quantum Materials Database"}, "ground_state": {"method": "r²SCAN+rVV10", "program": "dft", "energy_above_hull_meV_per_atom": 0, "magnetic_order": "none"}, "notes_on_the_results": {"notes": ["By Löwdin's projections in the DFT code, Au's d orbitals hold 9.75 electrons, and dxy + dx²−y² − (dxz + dyz)/2 − dz² is +0.04, with z along the axis of Vzz. These counts move charge from anions to cations, so they compare only between sites with like neighbours, and to about 0.03 electron. A positive imbalance makes Vzz more positive, but uneven p orbitals, which aren't counted, often outweigh it.", "The gradient at Au is less sure than the known error says. Those of linear gold(I) were 11 to 38% too small, and those of square-planar gold(III) up to 1.9 mm/s off, most of all where the measured one is near zero.", "Where the asymmetry is near 1, Vzz's sign and axis say little."]}, "run_times": {"this_property": ["r²SCAN+rVV10 single point with electric field gradients (12 atoms, 120 k-points): 38 s on 4 vCPUs (Intel Xeon).", "r²SCAN+rVV10 single point (12 atoms, 120 k-points): 42 s on 4 vCPUs (Intel Xeon).", "Together these used 5.3 vCPU-minutes."]}}